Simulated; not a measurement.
{"formula": "CsIrWO6", "space_group": "Imma", "property": "relaxed structure and formation energy", "method": {"name": "r²SCAN", "program": "Our DFT code, and our DFT code for spin–orbit coupling, in r²SCAN's locally collinear form", "known_error": "On oxides and halides in our tests, it missed measured formation enthalpies by 0.07 eV per atom and volumes by 1% on average. Its competing phases and elements may have used any of our builds. Put on one zero, their energies agreed within 0.13 meV per atom in nine of ten, but about one magnetic run in fifty ended in another state."}, "notes": ["A learned potential took the relaxation's first steps, and DFT finished it. No distortion of lower symmetry was looked for, except any that an order of spins or orbitals brings, so the crystal may be unstable against one.", "The values with spin–orbit coupling rest on a further run, with no atom moved and the spins started along c. All the others leave it out. In our tests on six compounds, our DFT code and VASP differed by 0.01 eV per atom on average in the coupling's effect on the formation energy.", "The hull is built from a list of measured and predicted phases of these elements, in the same method. Most of those were relaxed by a learned potential and then loosely by DFT, which in a few left the potential's cell as it was.", "In our tests the cohesive energies of 22 transition metals missed by 0.4 eV per atom on average, and a compound carries its elements' errors in proportion.", "The states at the Fermi level are averaged over about 0.1 eV.", "A label such as O1 counts that element's sites, in the structure's order.", "The formation energy is relative to bcc Cs, fcc Ir, bcc W and O₂ molecules.", "Our list of phases has no other structure of this formula, so none was compared.", "Its two gaps alone don't show whether spin–orbit coupling has inverted the bands.", "Without a U, r²SCAN can turn an insulating oxide or halide with moments into a metal.", "The magnetic orders were compared without spin–orbit coupling, which is strong on Ir, and can change which is lowest.", "r²SCAN can give a metal moments that are too large, or that the real one lacks, and can choose the wrong order."], "structure": {"cell": {"a": 7.124, "b": 7.305, "c": 10.282}, "sites": [["Cs", "4e", 0, 0.25, 0.6236], ["Ir", "4c", 0.25, 0.25, 0.25], ["W", "4a", 0, 0, 0], ["O", "4e", 0, 0.25, 0.3196], ["O", "4e", 0, 0.25, 0.9381], ["O", "16j", 0.1891, 0.0622, 0.1218]], "relaxed_in": "r²SCAN", "before_relaxation": {"source": "a calculated one from the Alexandria database", "space_group": "Imma", "cell": {"a": 7.233, "b": 7.424, "c": 10.439}, "sites": [["Cs", "4e", 0, 0.25, 0.6216], ["Ir", "4c", 0.25, 0.25, 0.25], ["W", "4a", 0, 0, 0], ["O", "4e", 0, 0.25, 0.313], ["O", "4e", 0, 0.25, 0.9365], ["O", "16j", 0.1915, 0.0622, 0.1211]]}}, "values": {"formation_energy_eV_per_atom": -1.747, "energy_above_hull_meV_per_atom": 38, "cohesive_energy_eV_per_atom": 5.39, "band_gap_eV": 0.0, "states_at_fermi_level_per_eV_per_atom": 0.33, "unenhanced_sommerfeld_coefficient_mJ_per_K2_per_mol_of_atoms": 0.79, "density_g_per_cm3": 7.51, "volume_Å3_per_atom": 14.86, "magnetic_order": "antiferromagnetic", "kind_of_order_is_decided_in_this_method": true, "net_moment_μB_per_formula_unit": 0.0, "formation_energy_with_spin_orbit_eV_per_atom": -1.763, "band_gap_with_spin_orbit_eV": 0.06, "dimensions_of_bonding": 3, "is_polar": false, "nearest_neighbours_Å": {"W–O": 1.89, "Ir–O": 1.92, "Cs–O": 3.13}, "neighbours": {"Cs": "18 O at 3.13 to 3.72 Å", "Ir": "6 O (2 at 1.92 and 4 at 1.95 Å) [IrO₆ octahedron]", "W": "6 O (4 at 1.89 and 2 at 1.93 Å) [WO₆ octahedron]", "O1": "2 Ir at 1.92 Å (136° apart) and 1 Cs at 3.13 Å", "O2": "2 W at 1.93 Å (142° apart) and 3 Cs (1 at 3.23 and 2 at 3.62 Å)", "O3": "1 W at 1.89 Å, 1 Ir at 1.95 Å (W–O–Ir 141°) and 3 Cs (1 at 3.18, 1 at 3.63 and 1 at 3.72 Å)"}, "shortest_distances_of_other_pairs_Å": {"Ir–Ir": 3.56, "Ir–W": 3.62, "W–W": 3.65}, "lowest_mixture_of_other_formulas": [{"formula": "Cs6W11O36", "space_group": "R-3c", "share_of_atoms": 0.491, "formation_energy_eV_per_atom": -2.405}, {"formula": "CsIr2O6", "space_group": "Fd-3m", "share_of_atoms": 0.333, "formation_energy_eV_per_atom": -1.035, "structure_is_from": "Alexandria"}, {"formula": "IrO2", "space_group": "P4_2/mnm", "share_of_atoms": 0.111, "formation_energy_eV_per_atom": -0.949, "structure_is_from": "the Materials Project"}, {"formula": "Cs2WO4", "space_group": "Pnma", "share_of_atoms": 0.065, "formation_energy_eV_per_atom": -2.377, "structure_is_from": "the Materials Project"}], "energy_above_that_mixture_meV_per_atom": 38}, "notes_on_the_results": {"notes": ["Through its 6 O, Ir shares corners with 2 Ir (Ir–O–Ir 136°) and 4 W. Through its 6 O, W shares corners with 4 Ir and 2 W (W–O–W 142°). That count leaves out Cs.", "The run with the coupling has a gap of 0.06 eV, and the ground state has none without it, where one under 0.05 eV counts as none. The run with the coupling was started afresh, and also from larger moments. The starts ended within 0.1 meV per atom of each other, and the first is given.", "With spin–orbit coupling, Ir's spin density can point many ways within each atom, and r²SCAN has no unique form for that. The run with it takes the locally collinear form, which follows the spin's direction at each point. The gap and Ir's spin can depend strongly on that choice, and on the code. The projected form, which is our DFT code's default and takes only the spin along one axis, tends to give narrower gaps, and the multicollinear form wider ones. None is known to be the most accurate. We haven't tested this form's energies or densities of states against another code."]}, "run_times": {"relaxation_and_ground_state": ["The learned potential PET-MAD, first guess at the structure, which DFT may not use (18 atoms): 15 s on 4 vCPUs (AMD EPYC).", "Our DFT code, r²SCAN single point, 5 runs (18 atoms): from 14 s (72 k-points, light settings) to 32 s (48 k-points, spin-polarised) on 4 vCPUs (Intel Xeon), summing to 1.9 min.", "Our DFT code, r²SCAN single point, 12 runs (spin-polarised): from 9 s (18 atoms, 72 k-points, light settings) to 52 s (72 atoms, 16 k-points, light settings) on 16 vCPUs (Intel Xeon), summing to 5.0 min.", "Our DFT code, r²SCAN relaxation, 3 runs (18 atoms, spin-polarised): from 34 s (144 k-points, 7 steps) to 66 s (7×7×7 k-mesh, 6 steps) on 16 vCPUs (Intel Xeon), summing to 2.5 min.", "Our DFT code, r²SCAN single point with band energies (18 atoms, 7×7×7 k-mesh, bands at 239 k-points, spin-polarised): 84 s on 16 vCPUs (Intel Xeon).", "Our DFT code, r²SCAN single point (18 atoms, 4×4×4 k-mesh, with the density of states on a finer mesh, spin-polarised): 97 s on 16 vCPUs (Intel Xeon).", "Our DFT code, r²SCAN+SOC single point, 2 runs (18 atoms, 4×4×4 k-mesh, with the density of states on a finer mesh): 88 s to 2.5 min each on 16 vCPUs (Intel Xeon).", "Our DFT code, r²SCAN+SOC single point with band energies (18 atoms, 4×4×4 k-mesh, bands at 17 k-points, with a search for the band edges over many further k-points): 1.9 min on 16 vCPUs (Intel Xeon).", "Together these used 4.5 vCPU-hours."]}}